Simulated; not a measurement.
{"formula": "Zr6ZnIn", "space_group": "Pm-3", "property": "electric field gradients and quadrupole couplings", "method": {"name": "r²SCAN", "program": "dft", "known_error": "In our tests on 74 crystals, 83 quadrupole couplings of various elements lay typically 10% from the measured ones, and within 25% four times in five, though small ones can be far off."}, "notes": ["The gradients are for atoms at rest. Vzz is the tensor's principal value of largest size. A coupling is the size of eQVzz/h, for the isotope's tabulated quadrupole moment Q (Stone, IAEA, INDC(NDS)-0833, 2021).", "Spin–orbit coupling is left out, which can move the gradients at and beside In. In our tests it moved some heavy elements' by next to nothing, and Bi's in Bi₂Se₃ by over half."], "caution": "The crystal's structure or ground state is in some doubt; see the notes after the results.", "structure": {"cell": {"a": 5.569}, "sites": [["Zr", "6f", 0.2464, 0, 0.5], ["Zn", "1a", 0, 0, 0], ["In", "1b", 0.5, 0.5, 0.5]], "relaxed_in": "r²SCAN", "starting_structure": "a guess, made by putting other elements into a known structure and scaling its cell"}, "values": {"sites": {"Zr": {"Vzz_1e21_V_per_m2": 11.0, "asymmetry": 0.04, "Vzz_axis": "along ⟨100⟩ (towards a neighbouring Zr)", "isotope": "91Zr", "quadrupole_coupling_size_MHz": 46.8, "highest_NQR_line_MHz": 14.0}, "Zn": {"Vzz_1e21_V_per_m2": 0.0}, "In": {"Vzz_1e21_V_per_m2": 0.0}}}, "ground_state": {"method": "r²SCAN", "program": "dft", "energy_above_hull_meV_per_atom": 28, "magnetic_order": "none"}, "notes_on_the_results": {"notes": ["Among the atoms of Zr, Vzz lies along 3 different directions.", "The remaining notes are on the crystal's structure and ground state.", "Another structure of this formula, one from Alexandria in space group P4/mmm, lies 11 meV per atom below the crystal."]}, "run_times": {"this_property": ["r²SCAN single point with electric field gradients (8 atoms, 2,662 k-points): 6 s on 16 vCPUs (AMD EPYC).", "r²SCAN single point with electric field gradients (8 atoms, 1,024 k-points): 28 s on 4 vCPUs (Intel Xeon).", "Together these used 3.5 vCPU-minutes."]}}